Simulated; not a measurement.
{"series": "NH₂ on the dangling bonds in a stack of Al₂O₃ on 4H-SiC(0001)", "what_changes": "the site", "about": "These values are gathered from the members' own records, and the series may have further members that aren't given here. A pair of members is compared in the methods that have both. The methods disagree on it if two put it in opposite orders, each by more than any stated margin, and it's otherwise too close to tell if one is within that margin. Signs are counted likewise. A percentage is null where the mean size is within the margin. Agreement between methods doesn't show that they're right.", "quantities": [{"quantity": "the binding energy against the free atoms or radicals, in eV, with the Fermi level at mid-gap in 4H-SiC", "methods_and_checks": ["Plane-wave PAW DFT, with waves that fade out about a cutoff of 510 eV and end at 561, the one k-point (¼, ¼, ¼) and 0.01 eV of Gaussian smearing. The meta-GGA r²SCAN and the screened hybrid HSE06 each relaxed all the atoms, at a fixed lattice. The learned potential PET-MAD proposed the forms. Each defect is in its lowest held charge, and a group such as OH is whole unless a note says otherwise. A layer's band edges are calculated apart, in the same functional on a k-mesh, and lined up by the potential at its inner atoms. They are the bulk material's, and lack a thin layer's confinement, though a monolayer's are those of the lone sheet. A crystal's have r²SCAN's shift from spin–orbit coupling, which nothing else has, and a glass's lie in the tails of its bands. Against 10 measured activation energies of H₂'s reaction with dangling bonds and of the H's loss, with zero-point terms, HSE06 was 0.35 eV off on average (16% of their size). That missed our marks, but beat predicting no change between like cases. The others' mean misses were: HISS 0.36 eV (17%), r²SCAN 0.39 eV (18%). At the Si and Ge of a channel, its barriers counted from H₂ in the gas were on average 0.33 eV too low (21%), and its energies to free an H atom 0.48 eV too high (18%). Some of the measured barriers count from H₂ dissolved in the oxide, which could move that first error by 0.1 eV (6%) either way. Those are all in Si, SiGe, SiC or SiO₂, and no other material's, passivant's or step's energy was checked. r²SCAN's anharmonic X–H stretches were on average 2.6% from 12 measured ones, some of them on free surfaces. That failed our check, as it did no better between like cases than predicting no change. Against 10 measured levels of dangling bonds at Si and SiC under SiO₂, HSE06 was 0.58 eV off on average (28% of the gap). That failed our check, as it did no better between like cases than predicting no change. On Si its +1/0 levels were on average 0.31 eV too low (28%), and its 0/−1 levels 0.13 eV too high (12%). On SiC those of a C adatom over a second-layer C, which may not be the measured centre, were 2.01 eV too high (62%). On the hollow site, which was tried afterwards, its +1/0 level was 0.43 eV too low (13%), and its 0/−1 level 0.92 eV too high (28%). Against 46 measured levels of main-group defects in bulk crystals, placed in the middle of such stacks' channels, HSE06 gave a value for 43, and was 0.13 eV off on average (7% of the gap). That missed our marks, but beat predicting no change between like cases. Against 24 measured levels of transition metals placed likewise, HSE06 was 0.18 eV off on average (13% of the gap). That passed our check. Against 9 measured levels in insulators, which are less surely assigned, HSE06 gave a value for 7, and was 0.54 eV off on average (8% of the insulator's calculated gap), mostly too low. That missed our marks, but beat predicting no change between like cases. Against 36 measured valence offsets at insulators, HSE06 was 0.73 eV off on average (36% of their size), mostly too low. That missed our marks, but beat predicting no change between like cases. HSE06's isotropic hyperfine couplings were a median of 22% from 9 measured ones. That missed our marks, but beat predicting no change between like cases. For Al₂O₃ on 4H-SiC(0001), the HSE06 barrier for holes from 4H-SiC into amorphous Al₂O₃, at its (0001) face, is 0.25 eV (14%) under one laboratory's measurement. For Al₂O₃ on 4H-SiC(0001), the HSE06 barrier for electrons from 4H-SiC into amorphous Al₂O₃, at its (0001) face, is 0.89 eV (57%) under one laboratory's measurement. On Al₂O₃ on 4H-SiC(0001): The disorder of so small a cell leaves a built-in field of about 0.9 V/nm in the film, in HSE06, which shifts its levels with depth."], "members": [{"member": "a dangling bond on C, backed by three Si, at H172, 1.1 Å into the 4H-SiC from interface 2, the C face, (000-1), of 4H-SiC under Al₂O₃", "note": "At mid-gap HSE06 has the charge −1 when bare, and 0 with the passivant. The stack was built round an H atom at this site, so a larger passivant may have less room than one that was there as the insulator grew. In HSE06 the passivant isn't only a cap, as it also bonds to other atoms: in charge 0, Al261. Such a charge's energies aren't those of one bond.", "HSE06": 1.87, "HISS": 2.08, "r²SCAN": 1.59}, {"member": "a dangling bond on Si, backed by three C, at H151, 0.9 Å into the 4H-SiC from interface 1, the Si face, (0001), of 4H-SiC under Al₂O₃", "note": "At mid-gap HSE06 has the charge +1 when bare, and 0 with the passivant. The stack was built round an H atom at this site, so a larger passivant may have less room than one that was there as the insulator grew. In HSE06 the passivant isn't only a cap, as it also bonds to other atoms: in charge 0, Al264. Such a charge's energies aren't those of one bond.", "HSE06": 3.65, "HISS": 3.75, "r²SCAN": 3.77}], "agreement": {"margin": 0.05, "all methods": {"on_each_member's_sign": {"agree": 2, "disagree": 0}, "on_each_pair's_order": {"agree": 1, "disagree": 0}}, "HISS against HSE06": {"on_each_member's_sign": {"agree": 2, "disagree": 0}, "on_each_pair's_order": {"agree": 1, "disagree": 0}, "mean_difference": 0.155, "mean_absolute_difference_as_percent_of_the_mean_size": 5.6, "mean_absolute_difference_in_changes_between_members_as_percent_of_their_mean_size": 6.2}, "r²SCAN against HSE06": {"on_each_member's_sign": {"agree": 2, "disagree": 0}, "on_each_pair's_order": {"agree": 1, "disagree": 0}, "mean_difference": -0.08, "mean_absolute_difference_as_percent_of_the_mean_size": 7.2, "mean_absolute_difference_in_changes_between_members_as_percent_of_their_mean_size": 22.5}}}, {"quantity": "the energy that passivation takes up, in eV, with atoms exchanged with their elements and the Fermi level at mid-gap in 4H-SiC", "methods_and_checks": ["Plane-wave PAW DFT, with waves that fade out about a cutoff of 510 eV and end at 561, the one k-point (¼, ¼, ¼) and 0.01 eV of Gaussian smearing. The meta-GGA r²SCAN and the screened hybrid HSE06 each relaxed all the atoms, at a fixed lattice. The learned potential PET-MAD proposed the forms. Each defect is in its lowest held charge, and a group such as OH is whole unless a note says otherwise. A layer's band edges are calculated apart, in the same functional on a k-mesh, and lined up by the potential at its inner atoms. They are the bulk material's, and lack a thin layer's confinement, though a monolayer's are those of the lone sheet. A crystal's have r²SCAN's shift from spin–orbit coupling, which nothing else has, and a glass's lie in the tails of its bands. Against 10 measured activation energies of H₂'s reaction with dangling bonds and of the H's loss, with zero-point terms, HSE06 was 0.35 eV off on average (16% of their size). That missed our marks, but beat predicting no change between like cases. The others' mean misses were: HISS 0.36 eV (17%), r²SCAN 0.39 eV (18%). At the Si and Ge of a channel, its barriers counted from H₂ in the gas were on average 0.33 eV too low (21%), and its energies to free an H atom 0.48 eV too high (18%). Some of the measured barriers count from H₂ dissolved in the oxide, which could move that first error by 0.1 eV (6%) either way. Those are all in Si, SiGe, SiC or SiO₂, and no other material's, passivant's or step's energy was checked. r²SCAN's anharmonic X–H stretches were on average 2.6% from 12 measured ones, some of them on free surfaces. That failed our check, as it did no better between like cases than predicting no change. Against 10 measured levels of dangling bonds at Si and SiC under SiO₂, HSE06 was 0.58 eV off on average (28% of the gap). That failed our check, as it did no better between like cases than predicting no change. On Si its +1/0 levels were on average 0.31 eV too low (28%), and its 0/−1 levels 0.13 eV too high (12%). On SiC those of a C adatom over a second-layer C, which may not be the measured centre, were 2.01 eV too high (62%). On the hollow site, which was tried afterwards, its +1/0 level was 0.43 eV too low (13%), and its 0/−1 level 0.92 eV too high (28%). Against 46 measured levels of main-group defects in bulk crystals, placed in the middle of such stacks' channels, HSE06 gave a value for 43, and was 0.13 eV off on average (7% of the gap). That missed our marks, but beat predicting no change between like cases. Against 24 measured levels of transition metals placed likewise, HSE06 was 0.18 eV off on average (13% of the gap). That passed our check. Against 9 measured levels in insulators, which are less surely assigned, HSE06 gave a value for 7, and was 0.54 eV off on average (8% of the insulator's calculated gap), mostly too low. That missed our marks, but beat predicting no change between like cases. Against 36 measured valence offsets at insulators, HSE06 was 0.73 eV off on average (36% of their size), mostly too low. That missed our marks, but beat predicting no change between like cases. HSE06's isotropic hyperfine couplings were a median of 22% from 9 measured ones. That missed our marks, but beat predicting no change between like cases. For Al₂O₃ on 4H-SiC(0001), the HSE06 barrier for holes from 4H-SiC into amorphous Al₂O₃, at its (0001) face, is 0.25 eV (14%) under one laboratory's measurement. For Al₂O₃ on 4H-SiC(0001), the HSE06 barrier for electrons from 4H-SiC into amorphous Al₂O₃, at its (0001) face, is 0.89 eV (57%) under one laboratory's measurement. On Al₂O₃ on 4H-SiC(0001): The disorder of so small a cell leaves a built-in field of about 0.9 V/nm in the film, in HSE06, which shifts its levels with depth."], "members": [{"member": "a dangling bond on C, backed by three Si, at H172, 1.1 Å into the 4H-SiC from interface 2, the C face, (000-1), of 4H-SiC under Al₂O₃", "note": "At mid-gap HSE06 has the charge −1 when bare, and 0 with the passivant. The stack was built round an H atom at this site, so a larger passivant may have less room than one that was there as the insulator grew. In HSE06 the passivant isn't only a cap, as it also bonds to other atoms: in charge 0, Al261. Such a charge's energies aren't those of one bond.", "HSE06": -0.39, "HISS": -0.73, "r²SCAN": -0.1}, {"member": "a dangling bond on Si, backed by three C, at H151, 0.9 Å into the 4H-SiC from interface 1, the Si face, (0001), of 4H-SiC under Al₂O₃", "note": "At mid-gap HSE06 has the charge +1 when bare, and 0 with the passivant. The stack was built round an H atom at this site, so a larger passivant may have less room than one that was there as the insulator grew. In HSE06 the passivant isn't only a cap, as it also bonds to other atoms: in charge 0, Al264. Such a charge's energies aren't those of one bond.", "HSE06": -2.17, "HISS": -2.39, "r²SCAN": -2.29}], "agreement": {"margin": 0.05, "all methods": {"on_each_member's_sign": {"agree": 2, "disagree": 0}, "on_each_pair's_order": {"agree": 1, "disagree": 0}}, "HISS against HSE06": {"on_each_member's_sign": {"agree": 2, "disagree": 0}, "on_each_pair's_order": {"agree": 1, "disagree": 0}, "mean_difference": -0.28, "mean_absolute_difference_as_percent_of_the_mean_size": 21.9, "mean_absolute_difference_in_changes_between_members_as_percent_of_their_mean_size": 6.7}, "r²SCAN against HSE06": {"on_each_member's_sign": {"agree": 2, "disagree": 0}, "on_each_pair's_order": {"agree": 1, "disagree": 0}, "mean_difference": 0.085, "mean_absolute_difference_as_percent_of_the_mean_size": 16.0, "mean_absolute_difference_in_changes_between_members_as_percent_of_their_mean_size": 23.0}}}]}